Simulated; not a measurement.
{"formula": "BaBe2(BO3)2", "space_group": "Fddd", "property": "shifts of the vibrations at Γ with pressure", "method": {"name": "harmonic modes at Γ, from force constants by perturbation theory in r²SCAN, in cells with 2% less and more volume, with the shape and atoms relaxed", "program": "The DFT code, with our own scripts for the modes and their slopes", "known_error": "In our tests on 14 insulators without moments, half of 62 measured slopes, all under 10 cm⁻¹ per GPa, were met within 0.4, and nine in ten within 1.1."}, "notes": ["A Grüneisen parameter is −d ln ν/d ln V, and a slope is that times the frequency over the bulk modulus, both at zero pressure and 0 K.", "In our tests, two codes' Grüneisen parameters differed by up to 0.15 for lines above 170 cm⁻¹, and mostly by up to 0.4 for those from 90 to 150, and none under 90 was compared. For a line near 90 cm⁻¹ that pressure softens fast, they were −5.9 and −4.4.", "Polar modes are taken at their transverse frequencies.", "The remaining notes are on the crystal's structure and ground state.", "The gap in r²SCAN is typically 20 to 30% too narrow, by our tests."], "values": {"highest_mode_slope_cm-1_per_GPa": 5.2, "highest_mode_gruneisen_parameter": 0.31, "least_gruneisen_parameter_of_modes_from_50_cm-1": -0.32, "modes": [{"frequency_cm-1": 60, "symmetry": "B3g", "allowed_in": "Raman", "gruneisen_parameter": 2.8, "slope_cm-1_per_GPa": 2.0, "kinetic_energy_and_motion": "Ba 71%, O 26%"}, {"frequency_cm-1": 63, "symmetry": "B3u", "allowed_in": "infrared", "gruneisen_parameter": 5.0, "slope_cm-1_per_GPa": 3.8, "kinetic_energy_and_motion": "O 60%, Ba 29%"}, {"frequency_cm-1": 88, "symmetry": "B2g", "allowed_in": "Raman", "gruneisen_parameter": 2.6, "slope_cm-1_per_GPa": 2.8, "kinetic_energy_and_motion": "Ba 100%"}, {"frequency_cm-1": 100, "symmetry": "B1g", "allowed_in": "Raman", "gruneisen_parameter": 1.9, "slope_cm-1_per_GPa": 2.3, "kinetic_energy_and_motion": "Ba 82%, O 16%"}, {"frequency_cm-1": 108, "symmetry": "B3g", "allowed_in": "Raman", "gruneisen_parameter": 0.8, "slope_cm-1_per_GPa": 1.0, "kinetic_energy_and_motion": "O 68%, Ba 22%; turns BO₃ groups"}, {"frequency_cm-1": 110, "symmetry": "B2u", "allowed_in": "infrared", "gruneisen_parameter": 3.9, "slope_cm-1_per_GPa": 5.2, "kinetic_energy_and_motion": "Ba 50%, O 37%"}, {"frequency_cm-1": 128, "symmetry": "B1u", "allowed_in": "infrared", "gruneisen_parameter": 2.8, "slope_cm-1_per_GPa": 4.4, "kinetic_energy_and_motion": "Ba 49%, O 36%"}, {"frequency_cm-1": 132, "symmetry": "B1g", "allowed_in": "Raman", "gruneisen_parameter": 1.6, "slope_cm-1_per_GPa": 2.6, "kinetic_energy_and_motion": "O 78%, Ba 16%; turns BO₃ groups"}, {"frequency_cm-1": 163, "symmetry": "B3u", "allowed_in": "infrared", "gruneisen_parameter": 2.8, "slope_cm-1_per_GPa": 5.5, "kinetic_energy_and_motion": "O 70%, Ba 20%"}, {"frequency_cm-1": 167, "symmetry": "B3g", "allowed_in": "Raman", "gruneisen_parameter": 2.2, "slope_cm-1_per_GPa": 4.6, "kinetic_energy_and_motion": "O 79%"}, {"frequency_cm-1": 172, "symmetry": "B2u", "allowed_in": "infrared", "gruneisen_parameter": 1.36, "slope_cm-1_per_GPa": 2.8, "kinetic_energy_and_motion": "O 92%; turns BO₃ groups"}, {"frequency_cm-1": 199, "symmetry": "B1g", "allowed_in": "Raman", "gruneisen_parameter": 0.5, "slope_cm-1_per_GPa": 1.2, "kinetic_energy_and_motion": "O 87%; turns BO₃ groups"}, {"frequency_cm-1": 203, "symmetry": "B2g", "allowed_in": "Raman", "gruneisen_parameter": 1.15, "slope_cm-1_per_GPa": 2.8, "kinetic_energy_and_motion": "O 92%; turns BO₃ groups"}, {"frequency_cm-1": 222, "symmetry": "B1u", "allowed_in": "infrared", "gruneisen_parameter": -0.32, "slope_cm-1_per_GPa": -0.9, "kinetic_energy_and_motion": "O 96%; turns BO₃ groups"}, {"frequency_cm-1": 230, "symmetry": "B3g", "allowed_in": "Raman", "gruneisen_parameter": 0.24, "slope_cm-1_per_GPa": 0.7, "kinetic_energy_and_motion": "O 78%"}, {"frequency_cm-1": 264, "symmetry": "B2g", "allowed_in": "Raman", "gruneisen_parameter": 0.75, "slope_cm-1_per_GPa": 2.4, "kinetic_energy_and_motion": "O 81%, B 17%; shifts BO₃ groups"}, {"frequency_cm-1": 280, "symmetry": "B1u", "allowed_in": "infrared", "gruneisen_parameter": 0.59, "slope_cm-1_per_GPa": 2.0, "kinetic_energy_and_motion": "O 89%; turns BO₃ groups"}, {"frequency_cm-1": 303, "symmetry": "Ag", "allowed_in": "Raman", "gruneisen_parameter": 0.69, "slope_cm-1_per_GPa": 2.5, "kinetic_energy_and_motion": "O 90%; shifts BO₃ groups"}, {"frequency_cm-1": 320, "symmetry": "Au", "allowed_in": "neither Raman nor infrared", "gruneisen_parameter": 0.72, "slope_cm-1_per_GPa": 2.8, "kinetic_energy_and_motion": "O 87%; shifts BO₃ groups"}, {"frequency_cm-1": 339, "symmetry": "B1g", "allowed_in": "Raman", "gruneisen_parameter": 0.76, "slope_cm-1_per_GPa": 3.1, "kinetic_energy_and_motion": "O 74%, B 19%; shifts BO₃ groups"}, {"frequency_cm-1": 346, "symmetry": "B3u", "allowed_in": "infrared", "gruneisen_parameter": 0.63, "slope_cm-1_per_GPa": 2.7, "kinetic_energy_and_motion": "O 92%; turns BO₃ groups"}, {"frequency_cm-1": 379, "symmetry": "B3g", "allowed_in": "Raman", "gruneisen_parameter": 0.32, "slope_cm-1_per_GPa": 1.5, "kinetic_energy_and_motion": "O 81%, B 16%; shifts BO₃ groups"}, {"frequency_cm-1": 431, "symmetry": "B3u", "allowed_in": "infrared", "gruneisen_parameter": 0.26, "slope_cm-1_per_GPa": 1.3, "kinetic_energy_and_motion": "O 80%, B 15%"}, {"frequency_cm-1": 432, "symmetry": "B1u", "allowed_in": "infrared", "gruneisen_parameter": 0.74, "slope_cm-1_per_GPa": 3.9, "kinetic_energy_and_motion": "O 85%; turns BO₃ groups"}, {"frequency_cm-1": 435, "symmetry": "Au", "allowed_in": "neither Raman nor infrared", "gruneisen_parameter": 0.96, "slope_cm-1_per_GPa": 5.1, "kinetic_energy_and_motion": "O 98%; turns BO₃ groups"}, {"frequency_cm-1": 449, "symmetry": "Ag", "allowed_in": "Raman", "gruneisen_parameter": 1.01, "slope_cm-1_per_GPa": 5.5, "kinetic_energy_and_motion": "O 93%; turns BO₃ groups"}, {"frequency_cm-1": 453, "symmetry": "B1g", "allowed_in": "Raman", "gruneisen_parameter": 0.24, "slope_cm-1_per_GPa": 1.3, "kinetic_energy_and_motion": "O 69%, B 20%"}, {"frequency_cm-1": 477, "symmetry": "B2g", "allowed_in": "Raman", "gruneisen_parameter": 0.22, "slope_cm-1_per_GPa": 1.2, "kinetic_energy_and_motion": "Be 48%, O 46%"}, {"frequency_cm-1": 502, "symmetry": "B3u", "allowed_in": "infrared", "gruneisen_parameter": 0.2, "slope_cm-1_per_GPa": 1.2, "kinetic_energy_and_motion": "Be 75%, O 22%"}, {"frequency_cm-1": 542, "symmetry": "B2u", "allowed_in": "infrared", "gruneisen_parameter": 0.25, "slope_cm-1_per_GPa": 1.6, "kinetic_energy_and_motion": "O 56%, Be 41%"}, {"frequency_cm-1": 568, "symmetry": "B3g", "allowed_in": "Raman", "gruneisen_parameter": 0.6, "slope_cm-1_per_GPa": 4.1, "kinetic_energy_and_motion": "Be 86%; stretches Be–O"}, {"frequency_cm-1": 581, "symmetry": "B1g", "allowed_in": "Raman", "gruneisen_parameter": 0.76, "slope_cm-1_per_GPa": 5.3, "kinetic_energy_and_motion": "O 78%, Be 17%"}, {"frequency_cm-1": 615, "symmetry": "Ag", "allowed_in": "Raman", "gruneisen_parameter": 0.21, "slope_cm-1_per_GPa": 1.6, "kinetic_energy_and_motion": "O 55%, Be 34%; bends BO₃ groups"}, {"frequency_cm-1": 637, "symmetry": "B3u", "allowed_in": "infrared", "gruneisen_parameter": 0.44, "slope_cm-1_per_GPa": 3.4, "kinetic_energy_and_motion": "O 79%, Be 17%; bends BO₃ groups"}, {"frequency_cm-1": 672, "symmetry": "B1u", "allowed_in": "infrared", "gruneisen_parameter": 0.36, "slope_cm-1_per_GPa": 2.9, "kinetic_energy_and_motion": "O 77%, B 17%; bends BO₃ groups"}, {"frequency_cm-1": 675, "symmetry": "B3g", "allowed_in": "Raman", "gruneisen_parameter": 0.34, "slope_cm-1_per_GPa": 2.8, "kinetic_energy_and_motion": "O 86%; bends BO₃ groups"}, {"frequency_cm-1": 693, "symmetry": "Au", "allowed_in": "neither Raman nor infrared", "gruneisen_parameter": 0.32, "slope_cm-1_per_GPa": 2.7, "kinetic_energy_and_motion": "O 70%, Be 15%; bends BO₃ groups"}, {"frequency_cm-1": 695, "symmetry": "B2g", "allowed_in": "Raman", "gruneisen_parameter": 0.45, "slope_cm-1_per_GPa": 3.8, "kinetic_energy_and_motion": "Be 71%, O 27%"}, {"frequency_cm-1": 706, "symmetry": "B3u", "allowed_in": "infrared", "gruneisen_parameter": -0.14, "slope_cm-1_per_GPa": -1.2, "kinetic_energy_and_motion": "B 75%; bends BO₃ groups"}, {"frequency_cm-1": 706, "symmetry": "B2u", "allowed_in": "infrared", "gruneisen_parameter": 0.3, "slope_cm-1_per_GPa": 2.6, "kinetic_energy_and_motion": "Be 63%, O 32%; stretches Be–O"}, {"frequency_cm-1": 713, "symmetry": "B3g", "allowed_in": "Raman", "gruneisen_parameter": -0.18, "slope_cm-1_per_GPa": -1.6, "kinetic_energy_and_motion": "B 72%, O 18%; bends BO₃ groups"}, {"frequency_cm-1": 734, "symmetry": "B1u", "allowed_in": "infrared", "gruneisen_parameter": 0.9, "slope_cm-1_per_GPa": 8.0, "kinetic_energy_and_motion": "Be 73%, O 26%; stretches Be–O"}, {"frequency_cm-1": 770, "symmetry": "B1g", "allowed_in": "Raman", "gruneisen_parameter": 0.18, "slope_cm-1_per_GPa": 1.7, "kinetic_energy_and_motion": "B 57%, O 30%; bends BO₃ groups"}, {"frequency_cm-1": 780, "symmetry": "B1u", "allowed_in": "infrared", "gruneisen_parameter": 0.03, "slope_cm-1_per_GPa": 0.2, "kinetic_energy_and_motion": "B 68%, O 31%; bends BO₃ groups"}, {"frequency_cm-1": 792, "symmetry": "B2u", "allowed_in": "infrared", "gruneisen_parameter": 0.69, "slope_cm-1_per_GPa": 6.7, "kinetic_energy_and_motion": "Be 57%, O 42%; stretches Be–O"}, {"frequency_cm-1": 800, "symmetry": "B1g", "allowed_in": "Raman", "gruneisen_parameter": 0.54, "slope_cm-1_per_GPa": 5.3, "kinetic_energy_and_motion": "O 43%, Be 42%, B 15%; stretches Be–O"}, {"frequency_cm-1": 802, "symmetry": "Au", "allowed_in": "neither Raman nor infrared", "gruneisen_parameter": 0.49, "slope_cm-1_per_GPa": 4.7, "kinetic_energy_and_motion": "Be 61%, O 32%"}, {"frequency_cm-1": 825, "symmetry": "B3u", "allowed_in": "infrared", "gruneisen_parameter": 0.7, "slope_cm-1_per_GPa": 7.0, "kinetic_energy_and_motion": "Be 69%, O 24%; stretches Be–O"}, {"frequency_cm-1": 829, "symmetry": "B2g", "allowed_in": "Raman", "gruneisen_parameter": 0.71, "slope_cm-1_per_GPa": 7.2, "kinetic_energy_and_motion": "Be 54%, O 45%; stretches Be–O"}, {"frequency_cm-1": 830, "symmetry": "B3g", "allowed_in": "Raman", "gruneisen_parameter": 0.72, "slope_cm-1_per_GPa": 7.2, "kinetic_energy_and_motion": "Be 68%, O 26%; stretches Be–O"}, {"frequency_cm-1": 852, "symmetry": "Ag", "allowed_in": "Raman", "gruneisen_parameter": 0.7, "slope_cm-1_per_GPa": 7.3, "kinetic_energy_and_motion": "Be 63%, O 35%; stretches Be–O"}, {"frequency_cm-1": 1024, "symmetry": "B2g", "allowed_in": "Raman", "gruneisen_parameter": 0.33, "slope_cm-1_per_GPa": 4.1, "kinetic_energy_and_motion": "O 84%, Be 15%; stretches B–O symmetrically"}, {"frequency_cm-1": 1025, "symmetry": "B2u", "allowed_in": "infrared", "gruneisen_parameter": 0.39, "slope_cm-1_per_GPa": 4.8, "kinetic_energy_and_motion": "O 83%, Be 17%; stretches B–O symmetrically"}, {"frequency_cm-1": 1031, "symmetry": "Ag", "allowed_in": "Raman", "gruneisen_parameter": 0.34, "slope_cm-1_per_GPa": 4.3, "kinetic_energy_and_motion": "O 96%; stretches B–O symmetrically"}, {"frequency_cm-1": 1077, "symmetry": "Au", "allowed_in": "neither Raman nor infrared", "gruneisen_parameter": 0.45, "slope_cm-1_per_GPa": 6.0, "kinetic_energy_and_motion": "O 78%, Be 22%; stretches B–O symmetrically"}, {"frequency_cm-1": 1275, "symmetry": "B2u", "allowed_in": "infrared", "gruneisen_parameter": 0.37, "slope_cm-1_per_GPa": 5.8, "kinetic_energy_and_motion": "B 76%, O 24%; stretches B–O antisymmetrically"}, {"frequency_cm-1": 1304, "symmetry": "B2g", "allowed_in": "Raman", "gruneisen_parameter": 0.37, "slope_cm-1_per_GPa": 5.9, "kinetic_energy_and_motion": "B 73%, O 25%; stretches B–O antisymmetrically"}, {"frequency_cm-1": 1304, "symmetry": "B3g", "allowed_in": "Raman", "gruneisen_parameter": 0.39, "slope_cm-1_per_GPa": 6.2, "kinetic_energy_and_motion": "B 73%, O 26%; stretches B–O antisymmetrically"}, {"frequency_cm-1": 1310, "symmetry": "B3u", "allowed_in": "infrared", "gruneisen_parameter": 0.38, "slope_cm-1_per_GPa": 6.1, "kinetic_energy_and_motion": "B 73%, O 26%; stretches B–O antisymmetrically"}, {"frequency_cm-1": 1310, "symmetry": "Ag", "allowed_in": "Raman", "gruneisen_parameter": 0.36, "slope_cm-1_per_GPa": 5.7, "kinetic_energy_and_motion": "B 66%, O 32%; stretches B–O antisymmetrically"}, {"frequency_cm-1": 1331, "symmetry": "B1u", "allowed_in": "infrared", "gruneisen_parameter": 0.4, "slope_cm-1_per_GPa": 6.4, "kinetic_energy_and_motion": "B 73%, O 26%; stretches B–O antisymmetrically"}, {"frequency_cm-1": 1380, "symmetry": "B1g", "allowed_in": "Raman", "gruneisen_parameter": 0.41, "slope_cm-1_per_GPa": 6.9, "kinetic_energy_and_motion": "B 73%, O 26%; stretches B–O antisymmetrically"}, {"frequency_cm-1": 1398, "symmetry": "Au", "allowed_in": "neither Raman nor infrared", "gruneisen_parameter": 0.31, "slope_cm-1_per_GPa": 5.2, "kinetic_energy_and_motion": "B 64%, O 35%; stretches B–O antisymmetrically"}], "bulk_modulus_GPa": 82, "percent_change_of_axes_for_1_percent_of_volume": {"a": 0.7, "b": 0.29, "c": 0.01}}, "structure": {"origin_choice": 2, "cell": {"a": 6.289, "b": 11.735, "c": 12.999}, "sites": [["Ba", "8a", 0.125, 0.125, 0.125], ["Be", "16g", 0.125, 0.125, 0.5326], ["B", "16f", 0.125, 0.4102, 0.125], ["O", "16f", 0.125, 0.5273, 0.125], ["O", "32h", 0.0819, 0.3521, 0.0361]], "relaxed_in": "r²SCAN", "starting_structure": "a measured one from the Crystallography Open Database"}, "ground_state": {"method": "r²SCAN", "program": "dft", "energy_above_hull_meV_per_atom": 0, "magnetic_order": "none"}, "notes_on_the_results": {"notes": ["A separate calculation of its harmonic spectrum, by frozen waves, found no imaginary mode at its own wavevectors."]}, "run_times": {"this_property": ["r²SCAN relaxation in a fixed cell, 6 runs (22 atoms, 192 k-points): from 11 s (3 steps) to 23 s (5 steps) on 16 vCPUs (AMD EPYC), summing to 99 s.", "r²SCAN DFPT Γ-point phonons with their ground state, 3 runs (22 atoms, 45 k-points): 22 to 46 s each on 16 vCPUs (Intel Xeon), summing to 1.9 min.", "Together these used 57 vCPU-minutes."]}}